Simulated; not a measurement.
{"material": "Si₀.₀₃₁₂₅Ge₀.₉₆₈₇₅/GaAs₀.₃₇₅P₀.₃₇₅Sb₀.₂₅ on Ge(110)", "family": "junctions between semiconductors of different families", "design": {"substrate": "Ge", "face": "110", "first": "Si0.03125Ge0.96875", "second": "GaAs0.375P0.375Sb0.25"}, "junction": "Si₀.₀₃₁₂₅Ge₀.₉₆₈₇₅/GaAs₀.₃₇₅P₀.₃₇₅Sb₀.₂₅ on Ge(110)", "substrate": "Ge", "face": "110", "method": "VASP. Each layer is strained to the substrate's lattice and relaxed in r²SCAN+rVV10. Its band edges are HSE06's, plus the shift that spin–orbit coupling gives the valence edge in r²SCAN. A superlattice of the two, relaxed in r²SCAN, lines them up. An alloy's conduction edge is the centre of its lowest unfolded valley. Its valence edge comes from the centre of its cell's three top levels, split again by the standard three-band formula, with its parents' calculated splitting under this strain and the cell's own strength of spin–orbit coupling.", "check_against_measurements": {"summary": "Against 14 measured junctions between families, the barrier for holes missed by 0.38 eV on average and by up to 0.75. Ten have germanium or its tin alloy as one side, six of them from one laboratory, and all ten steps came out too large in size. Only two join a III–V to a II–VI, and both came out about 0.2 eV too small. The other two, with silicon and copper chloride, came out 0.6 eV too small, and silicon-rich layers were left out of these rules after that was seen. Ten were measured on (001), where the offset depends on the interface's make-up, and all were calculated on (110). Barriers for electrons missed by 0.34 on average, their changes were no better than predicting none, and the gaps weren't scored.", "properties": {"barrier for holes": {"bar": "missed, with values 0.38 eV off on average against a bar of 0.34, though its error in a change is 0.17 where predicting no change has 0.49", "least_change_taken_as_resolved": "0.65 eV"}}, "failed": {"barrier for electrons": "an error in a change of 0.34 eV, against a bar of 0.17 and 0.33 for predicting no change"}}, "limits": "The atoms are at rest and the interfaces abrupt. Each layer is taken as coherent and uniform, whether or not it could be grown so. This method's gaps are mostly too small, by up to about 0.3 eV in cubic III–V compounds, 0.5 in cubic II–VI ones and 0.9 in ZnO, so it can close a narrow gap that is really open. Real interfaces between families mix and dope each other, which is left out. Against the centre of the top levels in cells of 256 atoms, in r²SCAN without spin–orbit coupling, an alloy's valence edge was mostly within 0.04 eV, but up to 0.12 too low in alloys of very unlike anions, whose highest, partly localised level lay up to 0.18 above it. The small cell also mixes the valleys, so the conduction edge can lie 0.3 eV above the cell's lowest level, and is then uncertain by about 0.1.", "definition": "A barrier is the step in energy that a carrier meets in passing from the first layer into the second, as the mean of the superlattice's two interfaces. For electrons it is the second layer's conduction edge less the first's, and for holes the first layer's valence edge less the second's.", "barriers_eV": {"HSE06": {"electrons": 0.243, "holes": 0.399}, "HSE06 with spin–orbit coupling": {"electrons": 0.243, "holes": 0.364}}, "alignment_as_calculated": "of type I, with both carriers in the first layer, though its smaller barrier is near enough to zero for the method's error to change the type", "first_layer": {"material": "Si0.03125Ge0.96875", "cell": "one special quasirandom structure of 32 atoms", "unstrained_a_by_Vegards_law_A": 5.643, "mean_strain_in_plane_percent": 0.12, "strain_along_growth_axis_percent": -0.03, "mean_tensile_stress_in_plane_GPa": 0.3, "mean_bond_lengths_A": {"Ge–Ge": 2.448, "Si–Ge": 2.41}, "band_gap_eV": {"HSE06": 0.812, "HSE06 with spin–orbit coupling": 0.724}, "HSE06_valleys_above_conduction_edge_eV": {"L": [0.0, 0.0, 0.02, 0.02], "Γ": [0.15], "Δ": [0.22, 0.22, 0.22], "X": [0.4, 0.4, 0.39]}, "splitting_of_top_two_valence_bands_from_its_parents_under_this_strain_eV": 0.01, "small_cells_own_highest_level_above_the_valence_edge_eV": -0.0, "structure_before_relaxing": {"cell_A": [[7.99, 0.0, 0.0], [0.0, 11.3, 0.0], [0.0, 0.0, 7.974]], "symbols": ["Si", "Ge", "Ge", "Ge", "Ge", "Ge", "Ge", "Ge", "Ge", "Ge", "Ge", "Ge", "Ge", "Ge", "Ge", "Ge", "Ge", "Ge", "Ge", "Ge", "Ge", "Ge", "Ge", "Ge", "Ge", "Ge", "Ge", "Ge", "Ge", "Ge", "Ge", "Ge"], "positions_A": [[0.0, 0.0, 0.997], [0.0, 1.412, 2.99], [1.998, 2.825, 2.99], [1.998, 4.238, 0.997], [0.0, 0.0, 4.984], [0.0, 1.412, 6.978], [1.998, 2.825, 6.978], [1.998, 4.238, 4.984], [0.0, 5.65, 0.997], [0.0, 7.062, 2.99], [1.998, 8.475, 2.99], [1.998, 9.888, 0.997], [0.0, 5.65, 4.984], [0.0, 7.062, 6.978], [1.998, 8.475, 6.978], [1.998, 9.888, 4.984], [3.995, 0.0, 0.997], [3.995, 1.412, 2.99], [5.993, 2.825, 2.99], [5.993, 4.238, 0.997], [3.995, 0.0, 4.984], [3.995, 1.412, 6.978], [5.993, 2.825, 6.978], [5.993, 4.238, 4.984], [3.995, 5.65, 0.997], [3.995, 7.062, 2.99], [5.993, 8.475, 2.99], [5.993, 9.888, 0.997], [3.995, 5.65, 4.984], [3.995, 7.062, 6.978], [5.993, 8.475, 6.978], [5.993, 9.888, 4.984]]}, "structure_after_relaxing": {"cell_A": [[7.99, 0.0, 0.0], [0.0, 11.3, 0.0], [0.0, 0.0, 7.978]], "symbols": ["Si", "Ge", "Ge", "Ge", "Ge", "Ge", "Ge", "Ge", "Ge", "Ge", "Ge", "Ge", "Ge", "Ge", "Ge", "Ge", "Ge", "Ge", "Ge", "Ge", "Ge", "Ge", "Ge", "Ge", "Ge", "Ge", "Ge", "Ge", "Ge", "Ge", "Ge", "Ge"], "positions_A": [[-0.0, -0.001, 0.997], [0.0, 1.39, 2.965], [1.993, 2.818, 2.988], [1.998, 4.238, 0.997], [0.0, -0.001, 4.986], [-0.0, 1.39, 7.008], [1.993, 2.818, 6.985], [1.993, 4.231, 4.986], [0.0, 5.649, 0.997], [0.0, 7.063, 2.992], [1.993, 8.481, 2.988], [1.971, 9.91, 0.997], [0.0, 5.649, 4.986], [0.0, 7.063, 6.981], [1.993, 8.481, 6.985], [1.997, 9.888, 4.986], [3.995, -0.0, 0.997], [3.995, 1.414, 2.991], [5.997, 2.818, 2.988], [5.993, 4.238, 0.997], [3.995, -0.0, 4.986], [3.995, 1.414, 6.981], [5.997, 2.818, 6.985], [5.998, 4.231, 4.986], [3.995, 5.65, 0.997], [3.995, 7.07, 2.987], [5.997, 8.481, 2.988], [6.02, 9.91, 0.997], [3.995, 5.649, 4.986], [3.995, 7.07, 6.985], [5.997, 8.481, 6.985], [5.993, 9.888, 4.986]]}}, "second_layer": {"material": "GaAs0.375P0.375Sb0.25", "cell": "one special quasirandom structure of 32 atoms", "unstrained_a_by_Vegards_law_A": 5.685, "mean_strain_in_plane_percent": -0.62, "strain_along_growth_axis_percent": 0.3, "mean_tensile_stress_in_plane_GPa": -1.0, "mean_bond_lengths_A": {"Ga–As": 2.448, "Ga–P": 2.384, "Ga–Sb": 2.579}, "band_gap_eV": {"HSE06": 1.454, "HSE06 with spin–orbit coupling": 1.331}, "HSE06_valleys_above_conduction_edge_eV": {"Γ": [0.0], "L": [0.18, 0.18, 0.08, 0.07], "Δ": [0.26, 0.28, 0.14], "X": [0.33, 0.35, 0.17]}, "splitting_of_top_two_valence_bands_from_its_parents_under_this_strain_eV": 0.048, "small_cells_own_highest_level_above_the_valence_edge_eV": 0.048, "structure_before_relaxing": {"cell_A": [[7.99, 0.0, 0.0], [0.0, 11.3, 0.0], [0.0, 0.0, 8.07]], "symbols": ["Ga", "As", "Ga", "P", "Ga", "As", "Ga", "P", "Ga", "As", "Ga", "As", "Ga", "Sb", "Ga", "As", "Ga", "As", "Ga", "P", "Ga", "P", "Ga", "Sb", "Ga", "P", "Ga", "Sb", "Ga", "P", "Ga", "Sb"], "positions_A": [[0.0, 0.0, 1.009], [0.0, 1.412, 3.026], [1.998, 2.825, 3.026], [1.998, 4.238, 1.009], [0.0, 0.0, 5.044], [0.0, 1.412, 7.061], [1.998, 2.825, 7.061], [1.998, 4.238, 5.044], [0.0, 5.65, 1.009], [0.0, 7.062, 3.026], [1.998, 8.475, 3.026], [1.998, 9.888, 1.009], [0.0, 5.65, 5.044], [0.0, 7.062, 7.061], [1.998, 8.475, 7.061], [1.998, 9.888, 5.044], [3.995, 0.0, 1.009], [3.995, 1.412, 3.026], [5.993, 2.825, 3.026], [5.993, 4.238, 1.009], [3.995, 0.0, 5.044], [3.995, 1.412, 7.061], [5.993, 2.825, 7.061], [5.993, 4.238, 5.044], [3.995, 5.65, 1.009], [3.995, 7.062, 3.026], [5.993, 8.475, 3.026], [5.993, 9.888, 1.009], [3.995, 5.65, 5.044], [3.995, 7.062, 7.061], [5.993, 8.475, 7.061], [5.993, 9.888, 5.044]]}, "structure_after_relaxing": {"cell_A": [[7.99, 0.0, 0.0], [0.0, 11.3, 0.0], [0.0, 0.0, 8.064]], "symbols": ["Ga", "As", "Ga", "P", "Ga", "As", "Ga", "P", "Ga", "As", "Ga", "As", "Ga", "Sb", "Ga", "As", "Ga", "As", "Ga", "P", "Ga", "P", "Ga", "Sb", "Ga", "P", "Ga", "Sb", "Ga", "P", "Ga", "Sb"], "positions_A": [[0.117, 0.047, 1.004], [0.057, 1.469, 3.002], [2.029, 2.934, 3.019], [2.022, 4.219, 1.019], [0.095, 0.08, 5.046], [0.049, 1.475, 7.081], [2.048, 2.917, 7.067], [2.051, 4.216, 5.032], [0.009, 5.47, 1.075], [0.055, 6.996, 2.991], [2.059, 8.463, 3.0], [2.047, 9.901, 1.017], [0.168, 5.581, 4.953], [0.036, 7.011, 7.072], [2.117, 8.537, 7.076], [2.046, 9.908, 5.032], [3.895, 0.135, 0.975], [3.948, 1.47, 3.004], [5.977, 2.789, 2.894], [5.95, 4.22, 1.019], [3.921, 0.163, 5.078], [3.945, 1.482, 7.082], [5.941, 2.782, 7.189], [5.971, 4.229, 5.035], [3.954, 5.621, 1.017], [3.936, 6.993, 3.007], [5.932, 8.265, 3.023], [5.962, 9.889, 1.015], [3.857, 5.73, 5.038], [3.907, 6.991, 7.077], [5.821, 8.326, 7.052], [5.963, 9.891, 5.029]]}}, "superlattice_before_relaxing": {"cell_A": [[7.99, 0.0, 0.0], [0.0, 11.3, 0.0], [0.0, 0.0, 32.083]], "symbols": ["Si", "Ge", "Ge", "Ge", "Ge", "Ge", "Ge", "Ge", "Ge", "Ge", "Ge", "Ge", "Ge", "Ge", "Ge", "Ge", "Ge", "Ge", "Ge", "Ge", "Ge", "Ge", "Ge", "Ge", "Ge", "Ge", "Ge", "Ge", "Ge", "Ge", "Ge", "Ge", "Si", "Ge", "Ge", "Ge", "Ge", "Ge", "Ge", "Ge", "Ge", "Ge", "Ge", "Ge", "Ge", "Ge", "Ge", "Ge", "Ge", "Ge", "Ge", "Ge", "Ge", "Ge", "Ge", "Ge", "Ge", "Ge", "Ge", "Ge", "Ge", "Ge", "Ge", "Ge", "Ga", "As", "Ga", "P", "Ga", "As", "Ga", "P", "Ga", "As", "Ga", "As", "Ga", "Sb", "Ga", "As", "Ga", "As", "Ga", "P", "Ga", "P", "Ga", "Sb", "Ga", "P", "Ga", "Sb", "Ga", "P", "Ga", "Sb", "Ga", "As", "Ga", "P", "Ga", "As", "Ga", "P", "Ga", "As", "Ga", "As", "Ga", "Sb", "Ga", "As", "Ga", "As", "Ga", "P", "Ga", "P", "Ga", "Sb", "Ga", "P", "Ga", "Sb", "Ga", "P", "Ga", "Sb"], "positions_A": [[7.99, 11.299, 0.997], [0.0, 1.39, 2.965], [1.993, 2.818, 2.988], [1.998, 4.238, 0.997], [0.0, 11.299, 4.986], [0.0, 1.39, 7.008], [1.993, 2.818, 6.985], [1.993, 4.231, 4.986], [0.0, 5.649, 0.997], [0.0, 7.063, 2.992], [1.993, 8.481, 2.988], [1.971, 9.91, 0.997], [0.0, 5.649, 4.986], [0.0, 7.063, 6.981], [1.993, 8.481, 6.985], [1.997, 9.888, 4.986], [3.995, 11.3, 0.997], [3.995, 1.414, 2.991], [5.997, 2.818, 2.988], [5.993, 4.238, 0.997], [3.995, 11.3, 4.986], [3.995, 1.414, 6.981], [5.997, 2.818, 6.985], [5.998, 4.231, 4.986], [3.995, 5.65, 0.997], [3.995, 7.07, 2.987], [5.997, 8.481, 2.988], [6.02, 9.91, 0.997], [3.995, 5.649, 4.986], [3.995, 7.07, 6.985], [5.997, 8.481, 6.985], [5.993, 9.888, 4.986], [7.99, 11.299, 8.975], [0.0, 1.39, 10.943], [1.993, 2.818, 10.966], [1.998, 4.238, 8.975], [0.0, 11.299, 12.964], [0.0, 1.39, 14.986], [1.993, 2.818, 14.963], [1.993, 4.231, 12.964], [0.0, 5.649, 8.975], [0.0, 7.063, 10.97], [1.993, 8.481, 10.966], [1.971, 9.91, 8.975], [0.0, 5.649, 12.964], [0.0, 7.063, 14.959], [1.993, 8.481, 14.963], [1.997, 9.888, 12.964], [3.995, 11.3, 8.975], [3.995, 1.414, 10.969], [5.997, 2.818, 10.966], [5.993, 4.238, 8.975], [3.995, 11.3, 12.964], [3.995, 1.414, 14.959], [5.997, 2.818, 14.963], [5.998, 4.231, 12.964], [3.995, 5.65, 8.975], [3.995, 7.07, 10.965], [5.997, 8.481, 10.966], [6.02, 9.91, 8.975], [3.995, 5.649, 12.964], [3.995, 7.07, 14.963], [5.997, 8.481, 14.963], [5.993, 9.888, 12.964], [0.117, 0.047, 16.96], [0.057, 1.469, 18.957], [2.029, 2.934, 18.975], [2.022, 4.219, 16.975], [0.095, 0.08, 21.002], [0.049, 1.475, 23.037], [2.048, 2.917, 23.023], [2.051, 4.216, 20.988], [0.009, 5.47, 17.031], [0.055, 6.996, 18.947], [2.059, 8.463, 18.956], [2.047, 9.901, 16.973], [0.168, 5.581, 20.909], [0.036, 7.011, 23.028], [2.117, 8.537, 23.032], [2.046, 9.908, 20.987], [3.895, 0.135, 16.931], [3.948, 1.47, 18.96], [5.977, 2.789, 18.85], [5.95, 4.22, 16.975], [3.921, 0.163, 21.034], [3.945, 1.482, 23.038], [5.941, 2.782, 23.144], [5.971, 4.229, 20.99], [3.954, 5.621, 16.973], [3.936, 6.993, 18.963], [5.932, 8.265, 18.979], [5.962, 9.889, 16.971], [3.857, 5.73, 20.994], [3.907, 6.991, 23.033], [5.821, 8.326, 23.008], [5.963, 9.891, 20.985], [0.117, 0.047, 25.024], [0.057, 1.469, 27.021], [2.029, 2.934, 27.039], [2.022, 4.219, 25.039], [0.095, 0.08, 29.066], [0.049, 1.475, 31.101], [2.048, 2.917, 31.087], [2.051, 4.216, 29.052], [0.009, 5.47, 25.095], [0.055, 6.996, 27.01], [2.059, 8.463, 27.019], [2.047, 9.901, 25.037], [0.168, 5.581, 28.973], [0.036, 7.011, 31.092], [2.117, 8.537, 31.096], [2.046, 9.908, 29.051], [3.895, 0.135, 24.995], [3.948, 1.47, 27.024], [5.977, 2.789, 26.914], [5.95, 4.22, 25.038], [3.921, 0.163, 29.097], [3.945, 1.482, 31.102], [5.941, 2.782, 31.208], [5.971, 4.229, 29.054], [3.954, 5.621, 25.037], [3.936, 6.993, 27.027], [5.932, 8.265, 27.043], [5.962, 9.889, 25.035], [3.857, 5.73, 29.058], [3.907, 6.991, 31.097], [5.821, 8.326, 31.072], [5.963, 9.891, 29.049]]}, "superlattice_after_relaxing": {"cell_A": [[7.99, 0.0, 0.0], [0.0, 11.3, 0.0], [0.0, 0.0, 32.083]], "symbols": ["Si", "Ge", "Ge", "Ge", "Ge", "Ge", "Ge", "Ge", "Ge", "Ge", "Ge", "Ge", "Ge", "Ge", "Ge", "Ge", "Ge", "Ge", "Ge", "Ge", "Ge", "Ge", "Ge", "Ge", "Ge", "Ge", "Ge", "Ge", "Ge", "Ge", "Ge", "Ge", "Si", "Ge", "Ge", "Ge", "Ge", "Ge", "Ge", "Ge", "Ge", "Ge", "Ge", "Ge", "Ge", "Ge", "Ge", "Ge", "Ge", "Ge", "Ge", "Ge", "Ge", "Ge", "Ge", "Ge", "Ge", "Ge", "Ge", "Ge", "Ge", "Ge", "Ge", "Ge", "Ga", "As", "Ga", "P", "Ga", "As", "Ga", "P", "Ga", "As", "Ga", "As", "Ga", "Sb", "Ga", "As", "Ga", "As", "Ga", "P", "Ga", "P", "Ga", "Sb", "Ga", "P", "Ga", "Sb", "Ga", "P", "Ga", "Sb", "Ga", "As", "Ga", "P", "Ga", "As", "Ga", "P", "Ga", "As", "Ga", "As", "Ga", "Sb", "Ga", "As", "Ga", "As", "Ga", "P", "Ga", "P", "Ga", "Sb", "Ga", "P", "Ga", "Sb", "Ga", "P", "Ga", "Sb"], "positions_A": [[7.997, 11.325, 0.976], [-0.013, 1.466, 2.927], [1.998, 2.881, 2.992], [2.021, 4.235, 0.965], [-0.003, 11.38, 4.966], [0.001, 1.471, 6.996], [1.992, 2.904, 6.99], [1.985, 4.311, 4.983], [0.0, 5.571, 1.121], [-0.011, 7.14, 2.999], [1.992, 8.56, 2.976], [1.995, 9.98, 0.98], [-0.001, 5.741, 5.002], [0.001, 7.137, 6.998], [1.99, 8.556, 6.998], [1.987, 9.953, 4.99], [3.983, 11.396, 0.996], [4.0, 1.501, 3.001], [5.984, 2.908, 3.025], [5.956, 4.228, 0.981], [3.992, 11.356, 4.977], [3.99, 1.492, 6.969], [5.994, 2.898, 7.007], [6.001, 4.317, 5.015], [3.977, 5.702, 0.96], [4.0, 7.16, 2.947], [5.992, 8.585, 2.998], [5.989, 9.97, 0.984], [3.992, 5.725, 4.955], [3.99, 7.14, 6.969], [5.996, 8.549, 6.994], [5.997, 9.957, 5.007], [7.99, 11.375, 8.961], [-0.002, 1.447, 10.94], [1.993, 2.869, 10.986], [1.999, 4.308, 8.998], [0.001, 11.398, 12.992], [0.015, 1.486, 15.026], [2.002, 2.915, 14.989], [1.995, 4.312, 12.967], [0.0, 5.722, 8.986], [-0.002, 7.151, 10.964], [1.992, 8.571, 10.987], [1.97, 9.991, 8.985], [0.009, 5.72, 12.935], [0.007, 7.03, 14.974], [2.0, 8.458, 14.94], [1.996, 9.971, 13.004], [3.994, 11.378, 8.967], [3.996, 1.472, 10.975], [5.997, 2.878, 10.996], [5.989, 4.31, 9.007], [3.994, 11.392, 12.998], [3.983, 1.486, 15.018], [5.99, 2.897, 14.993], [5.998, 4.314, 12.983], [3.992, 5.729, 8.976], [3.996, 7.159, 10.966], [5.997, 8.575, 10.949], [6.019, 9.992, 8.962], [3.988, 5.718, 12.952], [3.992, 7.028, 15.013], [5.995, 8.408, 14.817], [5.994, 9.972, 12.951], [0.107, 0.031, 16.975], [0.064, 1.396, 18.995], [2.014, 2.877, 18.967], [1.999, 4.217, 16.983], [0.098, 0.006, 21.025], [0.048, 1.398, 23.053], [2.046, 2.838, 23.021], [2.054, 4.14, 20.992], [0.007, 5.548, 16.915], [0.063, 6.918, 18.948], [2.054, 8.382, 18.969], [2.006, 9.817, 16.981], [0.166, 5.493, 20.903], [0.034, 6.942, 23.015], [2.118, 8.466, 23.021], [2.054, 9.846, 20.984], [3.895, 0.03, 16.955], [3.94, 1.398, 18.963], [5.987, 2.705, 18.815], [5.991, 4.201, 16.97], [3.921, 0.11, 21.043], [3.946, 1.409, 23.049], [5.942, 2.706, 23.127], [5.964, 4.146, 20.965], [3.984, 5.578, 17.006], [3.928, 6.91, 19.01], [5.935, 8.156, 18.971], [5.991, 9.815, 16.986], [3.856, 5.656, 21.026], [3.912, 6.927, 23.046], [5.821, 8.267, 22.995], [5.959, 9.827, 20.957], [0.117, -0.025, 25.038], [0.059, 1.407, 27.026], [2.027, 2.878, 27.018], [2.022, 4.152, 25.02], [0.098, -0.031, 29.034], [0.038, 1.361, 31.076], [2.052, 2.833, 31.051], [2.056, 4.147, 29.034], [0.009, 5.401, 25.086], [0.057, 6.909, 27.016], [2.06, 8.375, 26.993], [2.047, 9.827, 25.025], [0.164, 5.509, 29.0], [0.026, 7.039, 31.077], [2.124, 8.555, 31.112], [2.051, 9.819, 29.003], [3.898, 0.059, 24.999], [3.948, 1.41, 27.016], [5.978, 2.728, 26.888], [5.952, 4.15, 25.012], [3.924, 0.065, 29.061], [3.955, 1.377, 31.067], [5.938, 2.682, 31.177], [5.973, 4.147, 29.039], [3.958, 5.547, 25.031], [3.937, 6.909, 27.018], [5.934, 8.173, 27.051], [5.965, 9.811, 25.044], [3.872, 5.668, 29.059], [3.933, 7.025, 31.059], [5.829, 8.411, 31.226], [5.964, 9.797, 29.06]]}, "run_times": ["r²SCAN+rVV10 relaxation of a strained layer in VASP, 2 runs (32 atoms): 1,969 to 2,300 s each on 16 vCPUs (AMD EPYC).", "r²SCAN and HSE06 levels of a strained layer in VASP, 2 runs (32 atoms): 1,857 to 3,986 s each on 16 vCPUs (AMD EPYC, Intel Xeon).", "r²SCAN levels of a strained layer, without and with spin–orbit coupling, in VASP, 2 runs (32 atoms): 678 to 894 s each on 16 vCPUs (AMD EPYC, Intel Xeon).", "r²SCAN relaxation of the superlattice in VASP (128 atoms): 2,242 s on 60 vCPUs (Intel Xeon)."]}